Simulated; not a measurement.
{"material": "amorphous SiO₂/largely crystalline HfO₂ with an oxide layer of 75% Mo and 25% Ti", "family": "dipole layers between amorphous silica and largely crystalline hafnia", "design": {"dopant": "Mo", "codopant": "Ti", "share": 25}, "added_cations_1e14_per_cm2": {"Mo": 5.44, "Ti": 1.81}, "method": "Learned potentials made this structure. NEP89 quenched the two films, and PET-MAD relaxed them, and then, with every mass set to 25 u, melted the middle of the stack at 5000 K, held it at 3200 K for 4.5 ps, cooled it to 1400 K in 9 ps and then to 100 K, and relaxed it. r²SCAN at 500 eV (PAW, Γ point, dipole correction) then relaxed it for up to 12 steps, towards 0.12 eV/Å. Atoms tagged 0 stayed where the potentials put them, and those tagged 2 moved as one body. The undoped stacks' and crystalline oxides' values were calculated beforehand in the DFT code, with the same PAW files. A threshold shift is the vacuum step of a blank, which is the same stack with a layer of HfO₂, less this stack's.", "check_against_measurements": "This method missed its check: for six elements, differences between mean shifts were 0.32 V off, where 0.25 was allowed and predicting no change gives 0.44. That supports a large change's direction, and not its size. The other quantities are unchecked. No measured shift was compared for Mo. Measured with Ti alone, in other stacks: about +0.25 V for 1 nm of its oxide (Maeng et al., Applied Physics Letters 96, 082905, 2010).", "limits": "There is no silicon channel, gate metal or fixed charge, and the layer was put at the interface by hand. The potentials have no explicit long-range electrostatics. PET-MAD's energies favour large dipoles more than r²SCAN's do, so it probably exaggerates differences between layers. The slab's free faces can set its gap. The melt's height is fixed by an assumed volume for each oxide, which the added thickness mostly repeats.", "note": "This is one small glass. Its step scatters from glass to glass by 0.6 to 1.2 V, depending on the layer, so only the mean of many is a prediction. A state's shares are as the DFT code divides it among the atoms, and another division would give other shares.", "zero_of_the_shifts": "The blank only adds HfO₂ to HfO₂, which should shift nothing, yet its vacuum step lies 0.26 ± 0.05 V from that of the stack with no layer, for an unknown cause. So the zero of these shifts is unsure by about that much, and those from the blank were mostly more negative than the measured ones.", "threshold_shift_of_all_cells_V": {"mean": -0.298, "standard_error": 0.073, "cells": 119, "mean_from_the_stack_with_no_layer": -0.015}, "r2SCAN": {"vacuum_step_hafnia_less_silica_eV": -1.29, "slab_gap_eV": 2.029, "highest_filled_state_shares": {"O": 0.95, "Si": 0.0, "Hf": 0.05, "Ti": 0.0, "Mo": 0.0}, "lowest_empty_state_shares": {"O": 0.38, "Si": 0.02, "Hf": 0.0, "Ti": 0.0, "Mo": 0.59}, "threshold_shift_V": -0.654, "largest_force_left_eV_per_angstrom": 0.185, "dopants": {"Mo": {"effective_coordination_number": 3.89, "oxygen_bond_angstrom": 1.789, "share_of_its_oxygens_on_Si": 0.13, "share_of_its_oxygens_on_Hf": 0.3}, "Ti": {"effective_coordination_number": 4.26, "oxygen_bond_angstrom": 1.839, "share_of_its_oxygens_on_Si": 0.0, "share_of_its_oxygens_on_Hf": 0.56}}, "Si_O_Si_bridges": 45, "oxygens_on_one_Si": 6, "O_O_bonds": 0}, "structure_from_the_learned_potentials": {"cell_angstrom": [10.5, 10.5, 31.0], "elements": "O O O O O Si Si O Si Si Si Si O O O O O O Si O O O Si O Si Si O Si Si O O O O O O Si O O O O Si O O O O Si Si Si O O O Si Si Si O O O O O O O Si O O O Si O O Si Si O O Hf Hf O Hf Hf O Hf O O O O O Hf O O O O Hf O O Hf Hf Hf Hf Hf O Hf O O Hf Hf O O O O O O O O Hf O O Hf O Hf O O O O O Hf O O Hf O O O O O Hf O O O O Hf O Hf O O O Hf O Ti Mo Mo O O Mo O O O Mo O O Mo O O O O O O O O Ti Mo O O O O O O O", "tags": "111000101010110100111100010011000101110011101011010100111101110001110000212121122211121111122121111122212111222222222221211111122122211121121222111111111111111111111111111111", "positions_angstrom": [[7.446, 0.754, 10.064], [0.918, 8.017, 9.553], [9.261, 9.171, 13.44], [3.056, 2.138, 5.591], [9.836, 2.84, 7.883], [6.588, 8.017, 8.84], [9.8, 10.238, 12.313], [6.633, 6.939, 7.636], [2.537, 8.215, 9.497], [5.746, 5.693, 7.148], [6.116, 3.574, 11.553], [9.728, 3.36, 6.329], [9.256, 9.712, 10.851], [7.707, 3.852, 19.713], [7.892, 8.933, 8.686], [3.023, 0.601, 11.111], [4.562, 0.267, 6.758], [6.863, 2.815, 7.823], [7.614, 6.383, 11.003], [6.589, 8.296, 14.313], [6.63, 2.129, 12.157], [6.438, 7.221, 10.24], [1.737, 2.535, 6.424], [1.404, 1.349, 7.5], [3.181, 6.99, 7.004], [0.05, 6.669, 9.959], [0.522, 5.616, 8.833], [4.098, 9.515, 7.625], [7.736, 8.659, 13.15], [1.78, 8.02, 17.408], [2.936, 9.624, 8.776], [5.341, 8.984, 8.514], [10.031, 4.957, 6.454], [0.677, 1.483, 9.99], [1.696, 6.51, 6.602], [1.504, 1.008, 11.32], [3.273, 8.396, 10.933], [0.888, 10.177, 12.052], [3.284, 7.019, 8.638], [5.412, 4.876, 8.509], [3.868, 9.795, 11.503], [1.483, 2.172, 12.419], [7.176, 4.816, 11.28], [1.871, 3.975, 7.193], [4.986, 4.16, 12.525], [6.883, 3.196, 6.229], [0.888, 5.248, 12.474], [0.031, 2.617, 13.014], [3.531, 8.483, 6.502], [0.164, 2.977, 14.568], [0.426, 2.668, 5.468], [3.705, 4.906, 13.141], [5.512, 3.273, 8.624], [0.095, 1.511, 8.456], [8.921, 6.553, 10.036], [7.82, 7.239, 12.371], [0.493, 6.434, 11.477], [10.309, 4.023, 12.19], [6.562, 4.777, 6.099], [5.283, 10.352, 11.012], [7.168, 10.046, 12.521], [8.526, 10.188, 9.479], [9.449, 0.382, 8.358], [4.343, 6.039, 6.423], [8.344, 2.953, 5.621], [6.617, 0.644, 11.457], [5.464, 2.99, 10.185], [2.482, 4.981, 12.086], [0.892, 5.282, 7.294], [4.426, 1.811, 6.382], [4.299, 2.592, 7.805], [5.72, 2.302, 5.533], [7.364, 1.76, 25.101], [0.345, 2.662, 21.387], [2.111, 0.616, 25.521], [0.345, 8.084, 21.386], [3.864, 1.767, 25.101], [5.597, 9.375, 21.884], [9.089, 0.133, 20.117], [2.108, 5.87, 25.529], [0.361, 3.02, 23.522], [9.111, 8.31, 25.47], [0.417, 6.621, 19.557], [3.917, 6.307, 19.998], [3.854, 2.619, 21.396], [5.616, 0.616, 25.524], [8.78, 5.509, 18.11], [5.575, 6.893, 21.747], [9.104, 1.595, 21.632], [7.383, 2.686, 21.354], [9.135, 9.38, 21.861], [0.359, 5.545, 23.714], [3.859, 7.02, 25.099], [2.116, 0.112, 20.055], [9.112, 9.678, 23.992], [1.425, 4.317, 15.447], [7.394, 7.97, 21.427], [5.569, 4.172, 21.625], [9.12, 5.308, 20.187], [9.205, 6.862, 21.522], [9.109, 5.868, 25.532], [0.361, 1.763, 25.102], [5.613, 9.681, 23.996], [2.135, 0.13, 17.946], [5.611, 5.872, 25.528], [2.086, 9.389, 21.831], [3.931, 1.253, 19.864], [2.229, 4.154, 21.844], [7.364, 0.295, 23.704], [5.611, 3.058, 25.476], [9.112, 3.055, 25.484], [2.11, 9.684, 23.992], [2.108, 8.311, 25.465], [0.36, 8.271, 23.512], [7.362, 7.017, 25.101], [0.36, 0.298, 23.706], [9.111, 4.427, 24.009], [7.371, 3.018, 23.523], [5.608, 8.312, 25.471], [2.012, 6.849, 21.577], [3.862, 8.272, 23.512], [0.844, 5.622, 14.023], [2.075, 5.348, 20.25], [0.385, 4.148, 19.991], [8.907, 0.312, 18.096], [5.621, 0.066, 20.227], [0.367, 1.306, 19.874], [7.366, 8.267, 23.514], [3.86, 5.544, 23.716], [5.594, 1.615, 21.72], [3.865, 0.298, 23.708], [5.611, 4.432, 24.006], [2.113, 3.058, 25.476], [3.846, 9.247, 19.928], [7.364, 9.256, 19.959], [9.073, 4.128, 21.881], [0.36, 7.019, 25.098], [3.947, 1.958, 17.052], [3.814, 7.971, 21.408], [9.11, 0.611, 25.522], [7.251, 6.389, 20.066], [7.363, 5.544, 23.715], [2.108, 4.431, 24.005], [3.863, 3.02, 23.519], [5.633, 5.593, 20.398], [1.625, 1.012, 16.481], [0.353, 7.154, 17.655], [3.457, 3.749, 19.554], [6.059, 2.812, 17.289], [4.317, 3.601, 17.891], [3.372, 4.673, 16.969], [8.708, 3.003, 17.019], [7.046, 5.084, 16.123], [7.558, 4.316, 17.531], [0.649, 5.587, 16.772], [4.032, 7.924, 15.7], [4.743, 8.091, 14.213], [5.676, 4.809, 18.476], [4.933, 10.382, 15.387], [4.001, 9.35, 13.109], [0.338, 9.314, 19.842], [7.283, 1.247, 19.939], [1.411, 2.756, 16.873], [2.54, 0.728, 15.092], [5.656, 10.38, 18.032], [8.922, 1.176, 16.646], [5.582, 0.867, 16.619], [3.197, 4.251, 14.494], [9.566, 8.062, 17.038], [2.126, 1.587, 21.615], [7.268, 0.897, 15.872], [10.47, 0.461, 15.926], [4.341, 6.497, 13.433], [9.516, 1.336, 12.686]]}, "structure_after_r2SCAN": {"cell_angstrom": [10.5, 10.5, 31.0], "elements": "O O O O O Si Si O Si Si Si Si O O O O O O Si O O O Si O Si Si O Si Si O O O O O O Si O O O O Si O O O O Si Si Si O O O Si Si Si O O O O O O O Si O O O Si O O Si Si O O Hf Hf O Hf Hf O Hf O O O O O Hf O O O O Hf O O Hf Hf Hf Hf Hf O Hf O O Hf Hf O O O O O O O O Hf O O Hf O Hf O O O O O Hf O O Hf O O O O O Hf O O O O Hf O Hf O O O Hf O Ti Mo Mo O O Mo O O O Mo O O Mo O O O O O O O O Ti Mo O O O O O O O", "tags": "111000101010110100111100010011000101110011101011010100111101110001110000212121122211121111122121111122212111222222222221211111122122211121121222111111111111111111111111111111", "positions_angstrom": [[7.46, 0.738, 10.093], [0.948, 8.0, 9.604], [9.34, 9.146, 13.433], [3.056, 2.138, 5.591], [9.836, 2.84, 7.883], [6.588, 8.017, 8.84], [9.862, 10.222, 12.307], [6.633, 6.939, 7.636], [2.562, 8.216, 9.516], [5.746, 5.693, 7.148], [6.141, 3.575, 11.56], [9.728, 3.36, 6.329], [9.282, 9.711, 10.851], [8.176, 3.321, 20.001], [7.892, 8.933, 8.686], [3.078, 0.563, 11.095], [4.562, 0.267, 6.758], [6.863, 2.815, 7.823], [7.637, 6.379, 10.994], [6.726, 8.204, 14.346], [6.647, 2.125, 12.167], [6.457, 7.218, 10.238], [1.737, 2.535, 6.424], [1.404, 1.349, 7.5], [3.181, 6.99, 7.004], [0.077, 6.651, 9.99], [0.522, 5.616, 8.833], [4.098, 9.515, 7.625], [7.81, 8.64, 13.167], [2.378, 7.781, 17.911], [2.936, 9.624, 8.776], [5.341, 8.984, 8.514], [10.031, 4.957, 6.454], [0.705, 1.483, 9.984], [1.696, 6.51, 6.602], [1.56, 0.985, 11.293], [3.318, 8.38, 10.944], [0.942, 10.145, 12.009], [3.284, 7.019, 8.638], [5.412, 4.876, 8.509], [3.907, 9.764, 11.555], [1.575, 2.123, 12.421], [7.207, 4.814, 11.272], [1.871, 3.975, 7.193], [5.026, 4.171, 12.544], [6.883, 3.196, 6.229], [0.944, 5.253, 12.548], [0.144, 2.579, 13.059], [3.531, 8.483, 6.502], [0.333, 2.913, 14.611], [0.426, 2.668, 5.468], [3.828, 5.036, 13.182], [5.512, 3.273, 8.624], [0.095, 1.511, 8.456], [8.948, 6.555, 10.035], [7.875, 7.247, 12.344], [0.5, 6.396, 11.513], [10.418, 3.989, 12.251], [6.562, 4.777, 6.099], [5.337, 10.297, 11.072], [7.231, 10.049, 12.579], [8.534, 10.181, 9.487], [9.449, 0.382, 8.358], [4.343, 6.039, 6.423], [8.344, 2.953, 5.621], [6.652, 0.627, 11.499], [5.484, 2.997, 10.189], [2.551, 5.059, 12.182], [0.892, 5.282, 7.294], [4.426, 1.811, 6.382], [4.299, 2.592, 7.805], [5.72, 2.302, 5.533], [7.733, 1.259, 25.377], [0.703, 2.172, 21.674], [2.48, 0.116, 25.796], [0.73, 7.607, 21.658], [4.232, 1.266, 25.376], [5.953, 8.892, 22.141], [9.444, -0.352, 20.389], [2.477, 5.369, 25.804], [0.729, 2.519, 23.798], [9.48, 7.809, 25.745], [0.825, 6.141, 19.852], [4.28, 5.863, 20.276], [4.232, 2.143, 21.652], [5.984, 0.115, 25.799], [9.145, 5.062, 18.384], [5.936, 6.417, 22.044], [9.462, 1.096, 21.93], [7.764, 2.189, 21.639], [9.518, 8.889, 22.114], [0.727, 5.044, 23.989], [4.228, 6.519, 25.374], [2.487, -0.331, 20.269], [9.48, 9.177, 24.267], [1.576, 4.274, 15.473], [7.766, 7.477, 21.702], [5.929, 3.684, 21.886], [9.516, 4.826, 20.465], [9.587, 6.378, 21.791], [9.478, 5.367, 25.807], [0.729, 1.262, 25.377], [5.981, 9.18, 24.271], [2.386, 0.001, 18.174], [5.98, 5.371, 25.803], [2.441, 8.917, 22.084], [4.328, 0.829, 20.07], [2.618, 3.662, 22.122], [7.732, -0.206, 23.979], [5.979, 2.558, 25.751], [9.481, 2.554, 25.759], [2.479, 9.183, 24.268], [2.476, 7.81, 25.74], [0.729, 7.77, 23.787], [7.73, 6.516, 25.376], [0.729, -0.203, 23.981], [9.479, 3.926, 24.284], [7.739, 2.517, 23.798], [5.976, 7.812, 25.746], [2.392, 6.366, 21.888], [4.23, 7.771, 23.788], [0.873, 5.584, 14.113], [2.45, 4.875, 20.554], [0.771, 3.666, 20.288], [9.291, -0.218, 18.36], [5.988, -0.414, 20.478], [0.699, 0.811, 20.182], [7.734, 7.766, 23.789], [4.229, 5.044, 23.991], [5.954, 1.119, 21.98], [4.233, -0.203, 23.983], [5.98, 3.932, 24.281], [2.482, 2.557, 25.751], [4.198, 8.808, 20.195], [7.715, 8.754, 20.226], [9.455, 3.64, 22.165], [0.728, 6.518, 25.373], [4.325, 1.537, 17.191], [4.175, 7.517, 21.681], [9.478, 0.11, 25.797], [7.618, 5.882, 20.373], [7.732, 5.043, 23.99], [2.477, 3.93, 24.28], [4.232, 2.519, 23.794], [5.978, 5.13, 20.696], [2.026, 0.844, 16.634], [0.916, 6.948, 18.046], [3.797, 3.32, 19.778], [6.466, 2.229, 17.691], [4.746, 3.111, 18.169], [4.1, 4.262, 17.144], [9.14, 2.502, 17.404], [7.416, 4.46, 16.421], [7.958, 3.817, 17.878], [1.187, 5.437, 17.043], [4.073, 7.721, 15.697], [4.851, 8.147, 14.296], [6.133, 4.274, 18.827], [5.254, 9.977, 15.534], [4.024, 9.347, 13.16], [0.731, 8.789, 20.048], [7.66, 0.752, 20.214], [1.928, 2.638, 16.77], [2.88, 0.317, 15.28], [5.986, 9.892, 18.228], [9.241, 0.714, 16.951], [5.918, 0.408, 16.842], [3.351, 4.455, 14.595], [10.176, 7.856, 17.348], [2.514, 1.1, 21.836], [7.6, 0.46, 16.106], [10.838, 0.358, 16.121], [4.512, 6.593, 13.354], [9.611, 1.314, 12.716]]}, "run_times": ["melt and quench of 2 cells with the learned potential PET-MAD, 64 runs (174 atoms): 2,381 to 6,620 s each on 4 vCPUs (AMD EPYC, Intel Xeon).", "r²SCAN relaxation, 127 runs (174 atoms): 99 to 1,526 s each on 16 vCPUs (AMD EPYC, Intel Xeon).", "HSE06 single point, 4 runs (174 atoms): 614 to 946 s each on 16 vCPUs (AMD EPYC, Intel Xeon)."]}